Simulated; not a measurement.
{"material": "Fm-3m TaC(100) on P4₂/ncm AuBr(001)", "family": "metals on semiconductors and insulators", "design": {"substrate": "AuBr", "film": "TaC", "fit": 1}, "method": "One abrupt interface between two stoichiometric slabs in vacuum, at 0 K, with the film strained to the substrate. Indices are on the axes of each space group's standard setting. Each crystal was relaxed beforehand in r²SCAN+rVV10 in VASP. The learned potential PET-MAD ranked its faces and endings, and with D3 chose the arrangement, and but for magnetic metals and some other magnets set the film's thinning and inner displacements and each slab's far face, which DFT holds as they are. r²SCAN+rVV10 in our DFT code (PAW, 480 eV, dipole correction) relaxed up to 6 Å on each side of the interface, and the same atoms of each slab alone, for up to three pairs of endings. The values are those of the pair with the highest work of separation less the cost of its two cuts, which is the potential's less what the bare slabs gain in DFT. Band edges are those of the unstrained bulk crystals in HSE06, plus any spin–orbit shift from r²SCAN in VASP, lined up by the atoms' potentials in each slab's middle, and followed to the interface along any field there.", "check_against_measurements": {"summary": "The barriers were compared with published measurements on 249 pairs, whatever face was measured and with a pair's two barriers related by its measured gap, and were 0.45 eV off for electrons and 0.53 for holes (root mean square), with the largest misses on wide gaps. Their differences between two substrates under one metal beat predicting none, though for electrons only narrowly without the gaps of over 5 eV, but those between two metals on one substrate didn't: they were 0.44 eV off against 0.38, though 70% of those measured at 0.2 eV or more had the right sign. The works were compared with those of 62 pairs, mostly from liquid drops on ceramics or glass and then raised by 28% (the median by which the solid metals' calculated surface energies exceed their liquids' measured surface tensions), and were 0.76 J/m² too high on average, most of all on nitrides, SiC and diamond, and their differences were worse than predicting none (1.04 against 0.54 J/m²). The dipole is unchecked. Where two metals' barriers were calculated to differ by 0.65 eV or more, the measured difference was typically a third of that, so a ranking of metals is the calculation's, and may not hold in real contacts. The 25 electron barriers that were calculated at 0.6 eV or less, with 1.5 eV or more for holes, were 0.5 eV too low on average. About a fifth of the library was added after this comparison: most of its magnets, ordered alloys and semimetals, every crystal of over 24 atoms, and those with Pr, Nd or a noble gas. Eleven electron barriers with those metals, seven of them Cr's, were then 0.77 eV off, or 0.43 without Cr on BN, which was 2.2 eV too low. Three more were stopped unfinished.", "properties": {"electron barrier": {"bar": "missed, with an error in a change of substrate of 0.63 eV, against a bar of 0.40 and 1.31 for predicting no change", "least_change_taken_as_resolved": "0.65 eV"}, "hole barrier": {"bar": "missed, with an error in a change of substrate of 0.80 eV, against a bar of 0.40 and 1.71 for predicting no change", "least_change_taken_as_resolved": "0.8 eV"}}, "failed": {"a barrier's change between two metals on one substrate": "an error of 0.44 eV, against a bar of 0.40 and 0.38 for predicting no change", "work of separation": "an error in a change of 1.04 J/m², against a bar of 0.45 and 0.54 for predicting no change"}}, "warnings": ["Nothing tests how far the two crystals would react in time, or whether this interface could be grown. Other faces, endings or oxygen contents can give very different values."], "caution": "Some of these results are doubtful; see the notes after them.", "substrate": {"formula": "AuBr", "space_group": "P4_2/ncm", "lattice_lengths_A": [4.184, 4.184, 12.564], "face": "(001)", "cells_in_the_ending": 1, "outer_planes_before_relaxing": "Br, Au₂ at 2.0 Å", "on_the_relaxed_bare_face": "each element's outermost atom lies at a depth of 0.0 Å for Br and 2.0 Å for Au", "hse06_gap_eV": 2.5, "r2scan_rvv10_gap_without_spin_orbit_coupling_eV": 1.82, "spin_orbit_coupling_included": true, "bare_ionisation_energy_eV": 5.8, "bare_electron_affinity_eV": 3.3}, "film": {"formula": "TaC", "space_group": "Fm-3m", "lattice_lengths_A": [4.455, 4.455, 4.455], "face": "(100)", "cells_in_the_ending": 1, "outer_planes_before_relaxing": "TaC, TaC at 2.2 Å", "on_the_relaxed_bare_face": "each element's outermost atom lies at a depth of 0.0 Å for C and 0.2 Å for Ta", "note": "The lattice lengths are the unstrained crystal's, and the bare levels the strained film's.", "bare_work_function_eV": 3.69}, "fit": "9 cells of TaC(100) on 5 of AuBr(001), with [01-1] along [120], in 87.5 Å² and 168 atoms; the film is strained by −1.0% and −1.0% in the plane and +0.5% along its normal", "values": {"electron_barrier_eV": 0.66, "hole_barrier_eV": 1.84, "work_of_separation_J_per_m2": 0.39, "shortest_distance_across_A": 3.09, "interface_dipole_eV": -0.27}, "standard_errors": {}, "definitions": {"electron_barrier_eV": "The substrate's conduction edge less the Fermi level.", "hole_barrier_eV": "The Fermi level less the substrate's valence edge.", "work_of_separation_J_per_m2": "The energy to part the interface into two relaxed slabs, with the film still strained.", "shortest_distance_across_A": "The shortest distance between an atom of the substrate and one of the film.", "interface_dipole_eV": "How far joining raises the film's levels against the substrate's, from where a common vacuum level puts them."}, "search": ["the learned potential PET-MAD, with D3's dispersion, relaxed 32 placings, and has a work of separation of 0.47 J/m² for this one", "AuBr ends, before relaxing and in one cell of its face, in Br, Au₂ at 2.0 Å", "TaC ends, before relaxing and in one cell of its face, in TaC, TaC at 2.2 Å"], "other_endings": [], "bonding": "shortest distance across 3.09 Å (Ta–Br, the film's atom first); contacts within 1.17 times their covalent radii and 0.7 Å of both atoms' shortest: Ta–Br 2.3 per nm² at 3.09–3.37 Å", "structure": {"cell_A": [[4.184, 8.367, 0.0], [-8.367, 4.184, 0.0], [0.0, 0.0, 44.8]], "symbols": "Br Au Au Br Br Au Au Br Br Au Au Br Br Au Au Br Br Au Au Br Br Au Au Br Br Au Au Br Br Au Au Br Br Au Au Br Br Au Au Br Br Au Au Br Br Au Au Br Br Au Au Br Br Au Au Br Br Au Au Br Ta C Ta C Ta C Ta C Ta C Ta C Ta C Ta C Ta C Ta C Ta C Ta C Ta C Ta C Ta C Ta C Ta C Ta C Ta C Ta C Ta C Ta C Ta C Ta C Ta C Ta C Ta C Ta C Ta C Ta C Ta C Ta C Ta C Ta C Ta C Ta C Ta C Ta C Ta C Ta C Ta C Ta C Ta C Ta C Ta C Ta C Ta C Ta C Ta C Ta C Ta C Ta C Ta C Ta C", "substrate_atoms": 60, "positions_from_the_learned_potential_A": [[-4.18, 6.27, 6.96], [-3.14, 5.22, 8.95], [-1.04, 7.31, 8.95], [-2.09, 4.18, 10.94], [-4.18, 6.28, 13.24], [-1.05, 5.23, 15.23], [-3.14, 7.32, 15.23], [-2.09, 4.18, 17.21], [-4.2, 6.31, 19.54], [-3.12, 5.2, 21.48], [-1.04, 7.31, 21.49], [-2.02, 4.14, 23.49], [-4.18, 10.46, 6.96], [-3.14, 9.41, 8.95], [-5.23, 3.13, 8.95], [-2.09, 8.36, 10.94], [-4.18, 10.46, 13.24], [-1.05, 9.41, 15.23], [-3.14, 11.5, 15.23], [-2.09, 8.37, 17.21], [-4.2, 10.48, 19.51], [-3.15, 9.43, 21.48], [-5.22, 3.14, 21.41], [-2.12, 8.38, 23.49], [0.0, 2.09, 6.96], [-7.32, 5.22, 8.95], [-5.23, 7.31, 8.95], [-6.27, 4.18, 10.94], [0.0, 2.09, 13.24], [-5.23, 5.23, 15.23], [1.05, 3.14, 15.23], [-6.28, 4.18, 17.21], [0.01, 2.1, 19.45], [-7.3, 5.23, 21.43], [-5.21, 7.32, 21.56], [-6.27, 4.17, 23.44], [0.0, 6.27, 6.96], [1.05, 5.22, 8.95], [3.14, 7.31, 8.95], [-6.27, 8.36, 10.94], [0.0, 6.28, 13.24], [-5.23, 9.41, 15.23], [1.05, 7.32, 15.23], [2.09, 4.18, 17.21], [0.03, 6.22, 19.56], [1.08, 5.21, 21.57], [3.1, 7.34, 21.49], [-6.24, 8.34, 23.65], [0.0, 10.46, 6.96], [1.05, 9.41, 8.95], [-1.04, 3.13, 8.95], [2.09, 8.36, 10.94], [-4.18, 2.09, 13.24], [-1.05, 1.05, 15.23], [-3.14, 3.14, 15.23], [2.09, 8.37, 17.21], [0.01, 10.44, 19.44], [1.03, 9.41, 21.45], [-1.02, 3.12, 21.45], [2.03, 8.41, 23.51], [-3.9, 9.17, 37.61], [-4.6, 11.26, 37.84], [-6.0, 8.47, 35.47], [-3.91, 9.17, 35.54], [-3.91, 9.17, 33.29], [-3.21, 7.08, 33.29], [-6.0, 8.47, 31.01], [-3.91, 9.17, 31.08], [-3.92, 9.17, 28.87], [-6.0, 8.47, 28.77], [-6.0, 8.48, 26.68], [-3.9, 9.18, 26.51], [-6.69, 3.6, 37.61], [-7.39, 5.69, 37.84], [-4.6, 11.26, 35.47], [-6.7, 3.59, 35.54], [-6.7, 3.59, 33.29], [-1.82, 9.87, 33.29], [-4.6, 11.26, 31.03], [-6.7, 3.59, 31.09], [-6.69, 3.59, 28.89], [-4.61, 11.27, 28.81], [-4.6, 11.27, 26.74], [-6.7, 3.59, 26.54], [-5.3, 6.39, 37.61], [-6.0, 8.48, 37.84], [-7.39, 5.68, 35.47], [-5.3, 6.38, 35.54], [-5.3, 6.38, 33.29], [-4.6, 4.29, 33.29], [-7.39, 5.69, 31.03], [-5.3, 6.38, 31.08], [-5.3, 6.4, 28.87], [-7.39, 5.68, 28.81], [-7.4, 5.69, 26.74], [-5.3, 6.38, 26.51], [-1.11, 7.78, 37.61], [-1.81, 9.87, 37.84], [-3.21, 7.08, 35.47], [-1.12, 7.78, 35.54], [-1.12, 7.78, 33.29], [-0.42, 5.68, 33.29], [-3.21, 7.08, 31.03], [-1.12, 7.78, 31.09], [-1.11, 7.78, 28.88], [-3.21, 7.08, 28.8], [-3.21, 7.08, 26.73], [-1.11, 7.77, 26.53], [-3.9, 2.2, 37.61], [-4.6, 4.29, 37.84], [-1.82, 9.87, 35.47], [-3.91, 2.2, 35.54], [-3.91, 2.2, 33.29], [0.97, 8.47, 33.29], [-1.81, 9.87, 31.03], [-3.91, 2.2, 31.08], [-3.91, 2.19, 28.87], [-1.82, 9.86, 28.8], [-1.81, 9.87, 26.73], [-3.91, 2.2, 26.49], [-2.51, 4.99, 37.61], [-3.21, 7.08, 37.84], [-4.6, 4.29, 35.47], [-2.51, 4.99, 35.54], [-2.51, 4.99, 33.29], [-1.82, 2.89, 33.29], [-4.6, 4.29, 31.03], [-2.51, 4.99, 31.09], [-2.52, 4.99, 28.89], [-4.61, 4.29, 28.8], [-4.6, 4.29, 26.73], [-2.51, 5.0, 26.54], [1.67, 6.39, 37.61], [0.98, 8.48, 37.84], [-0.42, 5.68, 35.47], [1.67, 6.38, 35.54], [1.67, 6.38, 33.29], [-6.0, 8.47, 33.29], [-0.42, 5.69, 31.03], [1.67, 6.38, 31.08], [1.67, 6.37, 28.87], [-0.42, 5.68, 28.81], [-0.42, 5.69, 26.74], [1.67, 6.39, 26.51], [-1.11, 0.81, 37.61], [-1.81, 2.9, 37.84], [0.97, 8.47, 35.47], [-1.12, 0.8, 35.54], [-1.12, 0.8, 33.29], [-4.6, 11.26, 33.29], [0.97, 8.48, 31.02], [-1.12, 0.8, 31.09], [-1.13, 0.81, 28.89], [0.98, 8.47, 28.79], [0.98, 8.47, 26.72], [-1.11, 0.8, 26.53], [0.28, 3.6, 37.61], [-0.42, 5.69, 37.84], [-1.82, 2.9, 35.47], [0.28, 3.59, 35.54], [0.28, 3.59, 33.29], [-7.39, 5.68, 33.29], [-1.82, 2.9, 31.03], [0.28, 3.59, 31.08], [0.29, 3.6, 28.88], [-1.82, 2.9, 28.8], [-1.81, 2.9, 26.73], [0.27, 3.59, 26.52]], "relaxed_positions_A": [[-4.18, 6.27, 6.96], [-3.14, 5.22, 8.95], [-1.04, 7.31, 8.95], [-2.09, 4.18, 10.94], [-4.18, 6.28, 13.24], [-1.05, 5.23, 15.23], [-3.14, 7.32, 15.23], [-2.09, 4.18, 17.21], [-4.18, 6.28, 19.54], [-3.1, 5.19, 21.5], [-1.07, 7.35, 21.53], [-1.99, 4.17, 23.51], [-4.18, 10.46, 6.96], [-3.14, 9.41, 8.95], [-5.23, 3.13, 8.95], [-2.09, 8.36, 10.94], [-4.18, 10.46, 13.24], [-1.05, 9.41, 15.23], [-3.14, 11.5, 15.23], [-2.09, 8.37, 17.21], [-4.21, 10.47, 19.52], [-3.16, 9.42, 21.5], [-5.24, 3.15, 21.43], [-2.16, 8.39, 23.53], [0.0, 2.09, 6.96], [-7.32, 5.22, 8.95], [-5.23, 7.31, 8.95], [-6.27, 4.18, 10.94], [0.0, 2.09, 13.24], [-5.23, 5.23, 15.23], [1.05, 3.14, 15.23], [-6.28, 4.18, 17.21], [0.01, 2.09, 19.48], [-7.29, 5.21, 21.45], [-5.22, 7.32, 21.54], [-6.28, 4.14, 23.47], [0.0, 6.27, 6.96], [1.05, 5.22, 8.95], [3.14, 7.31, 8.95], [-6.27, 8.36, 10.94], [0.0, 6.28, 13.24], [-5.23, 9.41, 15.23], [1.05, 7.32, 15.23], [2.09, 4.18, 17.21], [0.01, 6.27, 19.57], [1.08, 5.22, 21.56], [3.09, 7.35, 21.5], [-6.27, 8.31, 23.6], [0.0, 10.46, 6.96], [1.05, 9.41, 8.95], [-1.04, 3.13, 8.95], [2.09, 8.36, 10.94], [-4.18, 2.09, 13.24], [-1.05, 1.05, 15.23], [-3.14, 3.14, 15.23], [2.09, 8.37, 17.21], [0.0, 10.45, 19.45], [1.03, 9.42, 21.46], [-1.02, 3.13, 21.47], [2.05, 8.44, 23.51], [-3.9, 9.18, 37.59], [-4.6, 11.27, 37.82], [-6.0, 8.48, 35.45], [-3.9, 9.17, 35.52], [-3.9, 9.17, 33.27], [-3.21, 7.08, 33.27], [-5.99, 8.47, 31.0], [-3.89, 9.18, 31.08], [-3.95, 9.15, 28.87], [-6.0, 8.48, 28.77], [-6.0, 8.48, 26.68], [-3.9, 9.18, 26.51], [-6.69, 3.6, 37.59], [-7.39, 5.69, 37.82], [-4.6, 11.27, 35.45], [-6.69, 3.6, 35.52], [-6.69, 3.6, 33.27], [-1.81, 9.87, 33.27], [-4.61, 11.25, 31.01], [-6.71, 3.6, 31.07], [-6.64, 3.57, 28.87], [-4.59, 11.29, 28.79], [-4.6, 11.27, 26.72], [-6.7, 3.6, 26.55], [-5.29, 6.39, 37.59], [-5.99, 8.48, 37.82], [-7.39, 5.69, 35.45], [-5.3, 6.39, 35.52], [-5.3, 6.39, 33.27], [-4.6, 4.29, 33.27], [-7.38, 5.71, 31.01], [-5.3, 6.37, 31.08], [-5.31, 6.44, 28.87], [-7.4, 5.66, 28.79], [-7.39, 5.69, 26.72], [-5.3, 6.37, 26.5], [-1.11, 7.78, 37.59], [-1.81, 9.87, 37.82], [-3.21, 7.08, 35.45], [-1.11, 7.78, 35.52], [-1.11, 7.78, 33.27], [-0.42, 5.69, 33.27], [-3.23, 7.1, 31.0], [-1.12, 7.76, 31.07], [-1.09, 7.84, 28.87], [-3.17, 7.07, 28.78], [-3.2, 7.08, 26.72], [-1.11, 7.77, 26.54], [-3.9, 2.21, 37.59], [-4.6, 4.3, 37.82], [-1.81, 9.87, 35.45], [-3.9, 2.2, 35.52], [-3.9, 2.2, 33.27], [0.98, 8.48, 33.27], [-1.8, 9.87, 31.0], [-3.91, 2.2, 31.08], [-3.9, 2.19, 28.88], [-1.84, 9.87, 28.78], [-1.81, 9.87, 26.71], [-3.91, 2.2, 26.47], [-2.51, 4.99, 37.59], [-3.2, 7.09, 37.82], [-4.6, 4.29, 35.45], [-2.51, 4.99, 35.52], [-2.51, 4.99, 33.27], [-1.81, 2.9, 33.27], [-4.6, 4.28, 31.0], [-2.5, 5.0, 31.07], [-2.54, 4.94, 28.87], [-4.61, 4.31, 28.78], [-4.61, 4.3, 26.71], [-2.51, 5.0, 26.54], [1.68, 6.39, 37.59], [0.98, 8.48, 37.82], [-0.42, 5.69, 35.45], [1.67, 6.39, 35.52], [1.67, 6.39, 33.27], [-6.0, 8.48, 33.27], [-0.4, 5.68, 31.01], [1.67, 6.39, 31.08], [1.69, 6.35, 28.87], [-0.44, 5.7, 28.79], [-0.42, 5.69, 26.72], [1.67, 6.39, 26.52], [-1.11, 0.81, 37.59], [-1.81, 2.9, 37.82], [0.98, 8.48, 35.45], [-1.11, 0.81, 35.52], [-1.11, 0.81, 33.27], [-4.6, 11.27, 33.27], [0.97, 8.49, 31.0], [-1.1, 0.8, 31.07], [-1.18, 0.84, 28.87], [0.98, 8.45, 28.78], [0.98, 8.47, 26.7], [-1.1, 0.8, 26.53], [0.28, 3.6, 37.59], [-0.41, 5.69, 37.82], [-1.81, 2.9, 35.45], [0.28, 3.6, 35.52], [0.28, 3.6, 33.27], [-7.39, 5.69, 33.27], [-1.83, 2.89, 31.0], [0.27, 3.6, 31.08], [0.33, 3.6, 28.87], [-1.79, 2.91, 28.78], [-1.81, 2.9, 26.71], [0.27, 3.59, 26.52]], "largest_force_eV_per_A": 0.054}, "notes_on_the_results": {"known_limit": "Against measurements of liquid metals on crystals with a gap, this method's works of separation did worse than predicting no change. They are those of ideal, clean faces, and can be many times the measured ones, above all on diamond, SiC and nitrides. ", "warnings": ["The calculated cell of AuBr differs in shape from its measured one by over 5%, so the fit and the strains may not be the real crystal's."]}, "run_times": ["structure search with the learned potential PET-MAD and D3 (168 atoms): 144 s on 16 vCPUs (Intel Xeon).", "r²SCAN+rVV10 potentials and edges of a bulk crystal in our DFT code (8 atoms): 5 s on 16 vCPUs (AMD EPYC).", "HSE06 band edges of a bulk crystal in our DFT code (8 atoms): 9 s on 16 vCPUs (AMD EPYC).", "r²SCAN+rVV10 relaxation of a slab in our DFT code, 3 runs (60 to 168 atoms): 29 to 562 s each on 16 vCPUs (AMD EPYC).", "r²SCAN+rVV10 single point of a slab in our DFT code (168 atoms): 191 s on 60 vCPUs (AMD EPYC).", "r²SCAN+rVV10 single point of a slab in our DFT code, 2 runs (60 to 108 atoms): 64 to 139 s each on 16 vCPUs (AMD EPYC, Intel Xeon)."]}